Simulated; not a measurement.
{"formula": "Sc6TeO12", "space_group": "R-3", "property": "point defect", "of": {"defect": "interstitial Sc"}, "method": {"name": "DD-RSH-CAM supercell at one k-point, with the atoms held where r²SCAN left them after a search in PBEsol, and corrected for its size", "program": "VASP 6.6.1, with our DFT code for the band gap and the permittivities, and pydefect 0.10.1 for the correction"}, "notes": ["Charges from +3 to +1 were calculated, in a supercell of 114 atoms whose images lie 11.1 Å apart. There, at one mean-value k-point, away from Γ, VASP relaxed eight defect structures with PBEsol, and then, with r²SCAN, the best at each charge that the defect held. A relaxation stops, often at its first step in the second functional, once it is predicted to gain under 4 meV more in the first or 8 meV in the second, and that gain is counted. One that runs out of steps may have up to 50 meV left. The size correction (after Kumagai and Oba) uses a static permittivity of 17.1 to 18.2 by axis.", "Where Sc has a partly filled d or f shell, its levels are less sure, since its structures and spins come from semilocal functionals, and a hybrid too can misplace such a shell.", "Only its likeliest places were calculated, so a lower one may have been missed. Only the nearest neighbours are listed, so longer bonds may be left out.", "In our tests on nine oxides of Zn, Cd or main-group metals, DD-RSH-CAM's gap was always wider than the measured one, by 0.7 eV on average. So this gap may be too wide, and levels may lie nearer one edge or both than is given.", "The remaining notes are on the crystal's structure and ground state.", "The gap in r²SCAN is typically 20 to 30% too narrow, by our tests."], "caution": "Some of these results are doubtful; see the notes after them.", "structure": {"cell": {"a": 9.253, "c": 8.734}, "sites": [["Sc", "18f", 0.0342, 0.2491, 0.64], ["Te", "3a", 0, 0, 0], ["O", "18f", 0.0252, 0.2182, 0.3959], ["O", "18f", 0.0286, 0.1881, 0.8821]], "relaxed_in": "r²SCAN", "starting_structure": "a calculated one from the Materials Cloud three-dimensional crystals database, as copied in the data set Massive Atomic Diversity"}, "values": {"host_band_gap_eV": 6.68, "stable_charges": null, "transition_levels": [{"charges": "+3/+1", "above_valence_band_eV": 4.32, "below_conduction_band_eV": 2.36}, {"charges": "+1/0", "above_valence_band_eV": null, "below_conduction_band_eV": null}]}, "ground_state": {"method": "r²SCAN", "program": "our DFT code", "energy_above_hull_meV_per_atom": 0, "magnetic_order": "none"}, "notes_on_the_results": {"notes": ["VASP then ran DD-RSH-CAM on four of the defect's structures and on the perfect cell, with the atoms held. Those are the states that were stable in r²SCAN or might become so, with any other spin that lay lowest in PBEsol but that neither of the two could hold, and the hybrid hasn't tested any other charge. The valence-band top is the perfect cell's highest level, moved by r²SCAN's step from its k-point to the true top, and the gap of 6.7 eV is DD-RSH-CAM's by our DFT code. These values leave out spin–orbit coupling, which hardly changes the ground state's gap. DD-RSH-CAM's share of exact exchange falls from 100% at short range to 23% at long range, which is the inverse of the crystal's electronic permittivity, and is half way between at 0.3 Å.", "The study in r²SCAN has these doubts. No charge more negative than +1 was calculated. The defect may rearrange again to take more carriers, so which of those are stable isn't known. The hybrid ran only on its structures, so a level beside a charge of 0 isn't settled here either.", "As the Fermi level rises through the gap, the defect's charge seems to go from +3 to +1, then 0. (+3/+1) lies 4.32 eV above the valence-band top and 2.36 eV below the conduction-band bottom. It takes more than one electron at once (negative U), and there the charge +2 lies 0.55 eV higher. (+1/0) isn't settled: at a charge of 0, its electron might trap itself in so polar a crystal, and no distortion that would trap it was calculated. It isn't known whether the defect can turn negative.", "Counting from the valence-band top, the study from r²SCAN's energies, in HSE06's gap of 5.4 eV, has (+3/+1) at 3.39 eV; (+1/0) not settled. That puts (+3/+1) 2.01 eV below HSE06's conduction-band bottom. Not all of that study's levels are settled.", "At a charge of +3, it has 6 O at 2.04 Å. At a charge of +1, it has 6 O at 2.10 to 2.15 Å and 1 Te at 2.52 Å.", "At a charge of +1, DD-RSH-CAM leaves a force of 0.9 eV/Å, net of any in the perfect cell, on an atom, so that state might gain up to some tenths of an eV by relaxing."], "on_the_method": {"known_error": "This sort of defect wasn't checked systematically, but donors' levels deeper than 0.1 eV were 0.4 eV from measured ones on average, and anion vacancies' 0.2 eV."}}, "run_times": {"this_property": ["Our DFT code, r²SCAN DFPT permittivity and Born charges with their ground state (19 atoms, 54 k-points, further k-points of its own for the field's response): 12 s on 16 vCPUs (AMD EPYC).", "Our DFT code, RPA@r²SCAN dielectric matrix at one q-point with its ground state (19 atoms, 4 k-points, 901 empty bands, 150 eV screening cutoff): 17 s on 16 vCPUs (AMD EPYC).", "Our DFT code, DD-RSH-CAM single point (19 atoms, 3×3×3 k-mesh): 29 s on 16 vCPUs (AMD EPYC).", "Our DFT code, DD-RSH-CAM's screened stand-in single point with band energies (19 atoms, 3×3×3 k-mesh, bands at 5 k-points): 1.8 min on 16 vCPUs (Intel Xeon).", "Our DFT code, HSE06 single point with band energies (19 atoms, 3×3×3 k-mesh, bands at 5 k-points): 76 s on 16 vCPUs (AMD EPYC).", "Our DFT code, r²SCAN single point with band energies (19 atoms, 100 k-points, bands at 4 k-points): 11 s on 4 vCPUs (AMD EPYC).", "Our DFT code, r²SCAN DFPT Γ-point phonons, permittivity and Born charges with their ground state (19 atoms, 54 k-points, further k-points of its own for the field's response): 33 s on 16 vCPUs (AMD EPYC).", "pydefect, finite-size charge corrections, 19 runs: 2 to 4 s each on 4 vCPUs, summing to 51 s.", "Its runs, timed or not, include those on the perfect crystal, and the semilocal search for the defect's structures."]}}